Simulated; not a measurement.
{"material": "amorphous Si₀.₈Er₀.₂O₁.₉ on GaN", "family": "amorphous insulators on GaN and silicon carbide", "design": {"channel": "GaN", "host": "Si", "guest": "Er", "share": 0.2, "nitrogen": 0}, "what": "one cell of amorphous Si₀.₈Er₀.₂O₁.₉", "formula": "Er8O76Si32", "method": "Quenched from the melt with the learned potential PET-MAD, which also gave the vibrations, and relaxed with its cell in r²SCAN (our DFT code). The gap with vibrations is from one snapshot, so its difference from the gap at rest is noisy. A gap is at Γ. It passes over one filled level for every 20 anions, and up to as many empty ones that are spread over fewer than ten atoms. The optical permittivity is from r²SCAN in VASP.", "check_against_measurements": {"summary": "Barriers for holes were compared with 18 photoemission values from three groups, mostly of simple oxides on GaN. A change of insulator within one group's values was 0.63 eV off, against 1.03 eV for predicting no change, but among the metal oxides alone it was hardly better than predicting no change. Barriers for electrons failed the same check (1.6 eV off, no better than no change), and oxynitrides, the interface's own dipole and the other properties are unchecked.", "properties": {"barrier for holes": {"bar": "missed, with an error in a change of 0.63 eV, where 0.5 was allowed and predicting no change gives 1.03", "least_change_taken_as_resolved": "0.65 eV"}}, "failed": {"barrier for electrons": "an error in a change of 1.63 eV, against a bar of 0.50 and 1.60 for predicting no change"}}, "known_limit": "Against 12 measured cases on GaN and SiC, ten of this method's conduction edges were within about 0.8 eV, as often high as low. MgO's was about 3 eV too low, and that of an oxide of Al and Ti 1.5 eV too high. So a change in the barrier for electrons between insulators was no better than predicting none. Where our DFT code holds a lanthanide's 4f shell in the core, it uses pslibrary's PAW files with an added f projector. That projector was set by agreement with VASP, so a repeat in VASP isn't wholly independent.", "caveats": ["The learned potential treated Er as Y. DFT has Er with its 4f shell in the core, so the edges leave out any 4f levels.", "By our own rule, a cell is partly crystallised if its cations' strongest Bragg peak is over half a perfect crystal's. Glassy ones have 0.15 to 0.4 of it, and some lie between.", "The hybrid's gaps of these glasses can miss those of real films by about 2 eV either way. Silica's is 9.9 eV against a measured 8.9 (Afanas'ev and Stesmans, 2000), and MgO's barriers on GaN are 2.3 eV for holes and 0.1 for electrons, against a measured 1.2 and 2.8 (Supardan and colleagues, 2019)."], "quench_ps": 13.8, "partly_crystallised": false, "density_g_cm3": 3.582, "optical_permittivity_zz": 2.499, "gap_ev": {"r2scan": 5.316, "hse06": 6.416, "dielectric_dependent_pbe0": 8.684, "dielectric_dependent_pbe0_with_vibrations": 8.306}, "cations": {"Er": {"anions_around": 6.375, "median_bond_angstrom": 2.334}, "Si": {"anions_around": 4.0, "median_bond_angstrom": 1.621}}, "largest_force_left_ev_angstrom": 0.064, "structure_from_learned_potential": {"lattice_angstrom": [[11.79, 0.0, 0.0], [0.0, 11.79, 0.0], [0.0, 0.0, 11.79]], "sites_fractional": [["O", 0.4376, 0.0202, 0.7709], ["Er", 0.3005, 0.9804, 0.9178], ["O", 0.2654, 0.1383, 0.7826], ["O", 0.2197, 0.1327, 0.2256], ["Si", 0.1367, 0.589, 0.8166], ["O", 0.9102, 0.952, 0.0538], ["Si", 0.8174, 0.3469, 0.959], ["O", 0.8628, 0.9196, 0.8046], ["Si", 0.7269, 0.4988, 0.7706], ["O", 0.2374, 0.8781, 0.7825], ["O", 0.481, 0.6135, 0.8391], ["Si", 0.8644, 0.5434, 0.1293], ["O", 0.1396, 0.3726, 0.0759], ["Si", 0.8033, 0.0918, 0.3417], ["O", 0.1712, 0.9704, 0.0714], ["O", 0.7493, 0.7623, 0.3725], ["Si", 0.1423, 0.8059, 0.7233], ["Si", 0.4137, 0.3218, 0.325], ["O", 0.7335, 0.345, 0.3354], ["Si", 0.199, 0.8377, 0.1137], ["O", 0.9286, 0.3437, 0.5368], ["O", 0.4911, 0.2166, 0.8759], ["O", 0.9953, 0.5137, 0.1557], ["O", 0.0883, 0.5254, 0.9256], ["O", 0.5311, 0.7957, 0.3868], ["Si", 0.2416, 0.1396, 0.3595], ["O", 0.0887, 0.7213, 0.8226], ["O", 0.0899, 0.3598, 0.296], ["Si", 0.8479, 0.8427, 0.4253], ["O", 0.0449, 0.1182, 0.7989], ["O", 0.5234, 0.2979, 0.4083], ["Si", 0.0794, 0.8807, 0.331], ["O", 0.3584, 0.8321, 0.5104], ["O", 0.1461, 0.9158, 0.4507], ["O", 0.5924, 0.4791, 0.2326], ["O", 0.2068, 0.539, 0.2255], ["O", 0.3319, 0.8391, 0.0722], ["Si", 0.627, 0.581, 0.556], ["Si", 0.6365, 0.7983, 0.2988], ["O", 0.0857, 0.5345, 0.7015], ["O", 0.3463, 0.6622, 0.3752], ["Si", 0.4344, 0.7294, 0.4557], ["Si", 0.7022, 0.4765, 0.3148], ["O", 0.1575, 0.3169, 0.8624], ["Er", 0.5384, 0.3027, 0.709], ["Er", 0.5213, 0.8685, 0.0847], ["Si", 0.5463, 0.583, 0.1581], ["O", 0.6585, 0.5224, 0.4374], ["O", 0.8014, 0.4386, 0.0597], ["O", 0.3098, 0.2546, 0.3886], ["O", 0.4156, 0.4221, 0.7412], ["Er", 0.8439, 0.1017, 0.8394], ["O", 0.1554, 0.524, 0.4891], ["O", 0.1295, 0.1478, 0.4371], ["Si", 0.3554, 0.0945, 0.6843], ["Er", 0.0494, 0.0811, 0.5924], ["O", 0.431, 0.1862, 0.6234], ["O", 0.5826, 0.5662, 0.0289], ["O", 0.8794, 0.1559, 0.4388], ["O", 0.8474, 0.5108, 0.7079], ["Er", 0.9449, 0.788, 0.9719], ["Si", 0.0978, 0.6019, 0.5798], ["O", 0.873, 0.1539, 0.6541], ["Si", 0.5323, 0.0835, 0.8616], ["Si", 0.3841, 0.5143, 0.8371], ["O", 0.5926, 0.7773, 0.9513], ["O", 0.7365, 0.659, 0.5867], ["O", 0.0227, 0.9815, 0.2568], ["O", 0.6017, 0.703, 0.2011], ["O", 0.889, 0.7238, 0.7302], ["O", 0.7301, 0.384, 0.8462], ["O", 0.6571, 0.0824, 0.8126], ["O", 0.3785, 0.4521, 0.3465], ["Si", 0.3295, 0.5614, 0.2816], ["Si", 0.5876, 0.6477, 0.917], ["O", 0.7927, 0.2163, 0.973], ["O", 0.3222, 0.0276, 0.3859], ["O", 0.2713, 0.5894, 0.8078], ["O", 0.1322, 0.2416, 0.6432], ["O", 0.0379, 0.8914, 0.6772], ["Si", 0.1673, 0.1063, 0.1041], ["O", 0.8518, 0.866, 0.5638], ["Si", 0.846, 0.2389, 0.5484], ["Er", 0.103, 0.3485, 0.4746], ["O", 0.6316, 0.4852, 0.6637], ["Si", 0.1435, 0.2105, 0.7766], ["O", 0.1778, 0.8257, 0.2517], ["Si", 0.9014, 0.855, 0.6928], ["O", 0.8123, 0.9622, 0.3756], ["O", 0.1626, 0.7221, 0.6145], ["O", 0.973, 0.8063, 0.379], ["O", 0.9628, 0.6273, 0.5453], ["Si", 0.9485, 0.0394, 0.1506], ["O", 0.4275, 0.2885, 0.1951], ["O", 0.6742, 0.1361, 0.3581], ["Si", 0.0813, 0.3905, 0.9513], ["O", 0.1071, 0.7655, 0.0479], ["O", 0.4876, 0.0165, 0.9756], ["O", 0.6321, 0.9102, 0.224], ["O", 0.2535, 0.1505, 0.008], ["Si", 0.6534, 0.261, 0.4094], ["O", 0.5059, 0.6473, 0.5456], ["O", 0.8477, 0.1081, 0.2143], ["Er", 0.3803, 0.2886, 0.0194], ["O", 0.4113, 0.5946, 0.1746], ["O", 0.7049, 0.2645, 0.5416], ["Si", 0.1074, 0.4453, 0.1949], ["O", 0.2724, 0.0177, 0.6004], ["O", 0.8569, 0.66, 0.0607], ["O", 0.802, 0.5459, 0.2544], ["Si", 0.2811, 0.9411, 0.4837], ["O", 0.3687, 0.4515, 0.9566], ["O", 0.9515, 0.3564, 0.9236], ["Si", 0.8617, 0.6265, 0.6364], ["O", 0.0339, 0.1364, 0.0969], ["O", 0.7001, 0.6091, 0.8446]]}, "structure_after_r2scan": {"lattice_angstrom": [[11.693, 0.122, -0.317], [0.122, 12.109, -0.093], [-0.317, -0.093, 11.316]], "sites_fractional": [["O", 0.4517, 0.0158, 0.7665], ["Er", 0.2791, 0.9993, 0.8925], ["O", 0.3105, 0.1708, 0.7825], ["O", 0.2155, 0.1487, 0.2239], ["Si", 0.1343, 0.5787, 0.8191], ["O", 0.8883, 0.979, 0.0467], ["Si", 0.8115, 0.3503, 0.952], ["O", 0.8767, 0.919, 0.81], ["Si", 0.7249, 0.5035, 0.7632], ["O", 0.2522, 0.8667, 0.7719], ["O", 0.476, 0.5877, 0.8206], ["Si", 0.8571, 0.5529, 0.1285], ["O", 0.1224, 0.3719, 0.0799], ["Si", 0.81, 0.0956, 0.3539], ["O", 0.1787, 0.9869, 0.063], ["O", 0.7497, 0.7668, 0.3648], ["Si", 0.1521, 0.7929, 0.7192], ["Si", 0.416, 0.3221, 0.3362], ["O", 0.7372, 0.3563, 0.3583], ["Si", 0.1919, 0.8544, 0.1054], ["O", 0.931, 0.3291, 0.5553], ["O", 0.5299, 0.2062, 0.8668], ["O", 0.989, 0.5242, 0.1625], ["O", 0.0688, 0.5207, 0.9213], ["O", 0.5289, 0.7988, 0.391], ["Si", 0.2418, 0.1488, 0.3634], ["O", 0.1087, 0.7121, 0.8221], ["O", 0.0758, 0.3586, 0.3015], ["Si", 0.8474, 0.8493, 0.4153], ["O", 0.1181, 0.0909, 0.8028], ["O", 0.5306, 0.3059, 0.4275], ["Si", 0.0795, 0.8892, 0.3285], ["O", 0.354, 0.8387, 0.5075], ["O", 0.1444, 0.9294, 0.4565], ["O", 0.5905, 0.4645, 0.2165], ["O", 0.1998, 0.531, 0.2307], ["O", 0.32, 0.8359, 0.0615], ["Si", 0.6181, 0.5896, 0.5516], ["Si", 0.6258, 0.7905, 0.2941], ["O", 0.0824, 0.5325, 0.6931], ["O", 0.345, 0.6634, 0.3677], ["Si", 0.4295, 0.736, 0.4538], ["Si", 0.6969, 0.4776, 0.3126], ["O", 0.1542, 0.3212, 0.8597], ["Er", 0.5496, 0.306, 0.7028], ["Er", 0.5008, 0.8701, 0.0646], ["Si", 0.536, 0.5729, 0.1514], ["O", 0.6407, 0.5409, 0.4232], ["O", 0.8021, 0.4511, 0.046], ["O", 0.3138, 0.2581, 0.4003], ["O", 0.4074, 0.4038, 0.7196], ["Er", 0.8358, 0.0865, 0.8789], ["O", 0.1422, 0.5163, 0.4774], ["O", 0.13, 0.1528, 0.4389], ["Si", 0.3815, 0.1036, 0.6793], ["Er", 0.0654, 0.0754, 0.5987], ["O", 0.4639, 0.176, 0.611], ["O", 0.5791, 0.5682, 0.0213], ["O", 0.8855, 0.1329, 0.4752], ["O", 0.8476, 0.5188, 0.7086], ["Er", 0.9153, 0.8025, 0.9758], ["Si", 0.0905, 0.5986, 0.5688], ["O", 0.8877, 0.1521, 0.6978], ["Si", 0.5407, 0.0715, 0.8727], ["Si", 0.388, 0.485, 0.8313], ["O", 0.5651, 0.7706, 0.9328], ["O", 0.7287, 0.6645, 0.5879], ["O", 0.024, 0.9893, 0.2507], ["O", 0.5871, 0.6867, 0.2087], ["O", 0.8933, 0.7282, 0.7329], ["O", 0.7231, 0.3866, 0.8317], ["O", 0.668, 0.0272, 0.868], ["O", 0.3829, 0.4514, 0.3516], ["Si", 0.327, 0.5553, 0.2806], ["Si", 0.5756, 0.6423, 0.9039], ["O", 0.7784, 0.2278, 0.9774], ["O", 0.3204, 0.0342, 0.385], ["O", 0.2673, 0.5524, 0.8291], ["O", 0.1368, 0.2348, 0.6452], ["O", 0.0458, 0.8826, 0.6772], ["Si", 0.1659, 0.1202, 0.095], ["O", 0.8522, 0.8716, 0.5595], ["Si", 0.8556, 0.2275, 0.5831], ["Er", 0.0962, 0.3453, 0.4852], ["O", 0.628, 0.4879, 0.6505], ["Si", 0.1734, 0.2119, 0.7809], ["O", 0.1809, 0.8398, 0.2499], ["Si", 0.9099, 0.855, 0.6925], ["O", 0.8089, 0.9646, 0.3574], ["O", 0.1617, 0.7123, 0.6023], ["O", 0.9744, 0.816, 0.3701], ["O", 0.9524, 0.631, 0.5374], ["Si", 0.9452, 0.0571, 0.1509], ["O", 0.4324, 0.2779, 0.2049], ["O", 0.6833, 0.1491, 0.3645], ["Si", 0.0708, 0.389, 0.9465], ["O", 0.0818, 0.7989, 0.043], ["O", 0.4651, 0.0345, 0.9853], ["O", 0.6158, 0.8942, 0.2101], ["O", 0.2504, 0.1664, 0.0015], ["Si", 0.6619, 0.2684, 0.425], ["O", 0.4974, 0.6569, 0.5523], ["O", 0.8585, 0.1297, 0.2293], ["Er", 0.412, 0.2576, 0.0189], ["O", 0.3999, 0.5777, 0.1646], ["O", 0.7141, 0.2586, 0.5652], ["Si", 0.096, 0.4444, 0.2017], ["O", 0.2812, 0.0305, 0.6053], ["O", 0.8455, 0.6711, 0.066], ["O", 0.7947, 0.5455, 0.2549], ["Si", 0.2833, 0.951, 0.4849], ["O", 0.404, 0.4131, 0.9499], ["O", 0.9436, 0.3453, 0.9125], ["Si", 0.8584, 0.6317, 0.6361], ["O", 0.0278, 0.1416, 0.0834], ["O", 0.6954, 0.6113, 0.8401]]}, "run_times": ["r²SCAN and HSE06 on the channel's crystal in our DFT code (4 atoms): 11 s on 16 vCPUs (Intel Xeon).", "melt, quench and vibrations of the glass with PET-MAD, 6 runs (116 atoms): 2,197 to 2,399 s each on 4 vCPUs (AMD EPYC).", "r²SCAN relaxation of the glass in our DFT code, 6 runs (116 atoms): 163 to 704 s each on 16 vCPUs (AMD EPYC, Intel Xeon).", "levels of the glass in our DFT code, once with HSE06 and twice with dielectric-dependent PBE0, 6 runs (116 atoms): 194 to 747 s each on 16 vCPUs (AMD EPYC, Intel Xeon).", "melt and quench of the insulator on the channel with PET-MAD, 10 runs (293 atoms): 1,230 to 1,949 s each on 16 vCPUs (AMD EPYC).", "r²SCAN relaxation of the stack in our DFT code, 10 runs (383 atoms): 354 to 1,063 s each on 16 vCPUs (AMD EPYC, Intel Xeon)."]}